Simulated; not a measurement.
{"step": "HI* + O* → OH* + I*", "face": "tetragonal MoSi₂(110)", "about": "Part of a network of reactions for the thermal atomic layer deposition of MoSi2 on itself. The slab was cut from the crystal at rev-vdW-DF2's lattice (a = 3.215, c = 7.867 Å), and is 6.8 Å thick, with its lowest 50% of atoms held and Mo and Si outermost. In rev-vdW-DF2 its surface energy is 8% above that of the lowest face that was tried, (112), at chemical potentials midway between those of the film's equilibria with its two neighbouring solids. In rev-vdW-DF2's tests of this slab with Cl, CO and an adatom, a finer k-mesh than the energies' moved an energy of adsorption by up to 0.005 eV (0.2%), a wider cell (where the site was the same) by 0.007 eV (0.3%), and more held layers by 0.04 eV (2.1%), where the percentages are of those energies' mean size. The film is taken to be this form of the crystal, though it may grow in another, or be amorphous.", "method": "Plane-wave PAW DFT in our DFT code. rev-vdW-DF2 made the structures and vibrations, from starts that learned potentials proposed, and r²SCAN+rVV10, optB88-vdW and RPBE are single points on those structures. optB88-vdW is close kin to rev-vdW-DF2, so their agreement shows little, and RPBE has no dispersion, so it binds large fragments too weakly. A star marks what is adsorbed. Each fragment is alone in its cell on a clean face, where a film that grows is crowded and rough. Energies are electronic, with no zero-point energy unless they say so. The slab is Mo28Si56, with its lowest 42 atoms held, in a cell of 1.25 nm² by 22.5 Å, with a dipole correction. Its k-mesh is 2×2 shifted for structures and 3×3 for energies, which are extrapolated from a Gaussian smearing of 0.2 eV. Each energy had a search for lower electronic states. rev-vdW-DF2's also tested for a magnet, and the other methods have spin only where it found one. Wavenumbers are with the slab held still, so by the reduced mass the stretch of a bond to one of its atoms is too low, by up to about half where that atom is much the lighter. Reactants and products are each at their lowest found, and apart, from runs that aren't among those timed here. Atoms count as bonded within 1.22 times the sum of their covalent radii plus 0.1 Å, and hollows of different stacking aren't told apart.", "search": "The learned potential PET-MAD began 18 scans and 40 guesses with the bonds half made, and refined the lowest, which it also tried at 24 other places. Another learned potential climbed from 32 copies of the lowest tops. DFT tried 4 of the lowest paths, and a lower one may exist. Moves between sites and conformers are taken to be faster than the step. One calculator jumped between all these structures, which is the likely cause of any warning on its trajectory's energy.", "known_errors": ["Against 15 barriers of small molecules on Ru, Rh, Ir and NiAl, derived from measurements (three are those of functionals that match molecular beams, one of them RPBE), the mean absolute error was 0.41 eV (46% of the mean size) in rev-vdW-DF2, 0.50 (55%) in r²SCAN+rVV10, 0.35 (39%) in optB88-vdW and 0.16 (18%) in RPBE. On average rev-vdW-DF2 put the 7 from the gas 0.56 eV (77%) too low, the 5 splittings on the surface 0.29 eV (31%) too low and the 3 recombinations 0.28 eV (22%) too high. In rev-vdW-DF2, 29 differences between them of over 0.2 eV (0.87 on average) were 58% off, and 86% had the right sign. So rev-vdW-DF2 missed our pass mark (0.2 eV and 25%, with differences under 50% off and 85% right in sign). RPBE met it. Trends between faces are barely tested. No measured case had a halogen, a precursor or a large ligand, or was on Mo or a silicide.", "A random 162 steps were searched again on PET-MAD alone, about three times as hard and from another seed. In rev-vdW-DF2 its top was over 0.1 eV lower (about 14% of a typical barrier) in 24, and that much higher in 11. Only 10 of the lower ones were converged saddles that lead to the products, and those were at most 0.5 eV lower.", "As a test of the program alone, VASP made r²SCAN+rVV10 single points on the same structures for 1099 steps of smaller fragments without spin. Its barriers differed from our DFT code's by a mean 0.004 eV (0.6% of their mean size), and by at most 0.03."], "outcome": "The top is a saddle that was converged on DFT's forces, with a negative curvature along its mode. DFT relaxations from its two sides gave the structures before and after it. Those could stop at 0.05 eV/Å, so either may be a shelf and no true minimum.", "top_above_the_reactants_eV": {"rev-vdW-DF2": -0.04, "r²SCAN+rVV10": -0.04, "optB88-vdW": -0.02, "RPBE": 0.05, "range": "0.09 eV, of values near zero (0.02 eV without RPBE)"}, "reaction_energy_eV": {"rev-vdW-DF2": -0.8, "r²SCAN+rVV10": -0.86, "optB88-vdW": -0.82, "RPBE": -0.86, "range": "0.06 eV, 7% of their mean size (0.06 eV without RPBE)", "signs": "agree"}, "rates": {"about": "By transition-state theory, at kT/h over the highest in free energy of the top and the two sides, with no tunnelling, diffusion or count of equivalent paths. Where two fragments meet, a constant is per site, and is to be multiplied by both coverages. The adsorbate's atoms vibrate harmonically on a rigid slab, with imaginary modes and those under 50 cm⁻¹ raised to that, which understates the entropy of what is loosely bound.", "°C": [200, 300, 400], "forward": {"rev-vdW-DF2_zero_point_change_to_the_top_eV": -0.01, "rev-vdW-DF2_prefactor_over_the_top_at_300_°C_per_s": "1.4e+12", "log10_rate_constant_per_s": {"rev-vdW-DF2": [12.7, 12.6, 12.5], "r²SCAN+rVV10": [12.7, 12.6, 12.6], "optB88-vdW": [12.6, 12.5, 12.4], "RPBE": [11.8, 11.8, 11.9], "range": [0.9, 0.8, 0.7], "range_without_RPBE": [0.1, 0.1, 0.2]}}, "backward": {"rev-vdW-DF2_zero_point_change_to_the_top_eV": -0.16, "rev-vdW-DF2_prefactor_over_the_top_at_300_°C_per_s": "4.1e+12", "log10_rate_constant_per_s": {"rev-vdW-DF2": [6.1, 7.3, 8.1], "r²SCAN+rVV10": [5.5, 6.8, 7.7], "optB88-vdW": [5.8, 7.0, 7.9], "RPBE": [4.6, 6.0, 7.0], "range": [1.5, 1.3, 1.1], "range_without_RPBE": [0.6, 0.5, 0.4]}}}, "in_rev-vdW-DF2": {"apart": {"HI*": "I to 1 Mo", "O*": "O to 1 Mo and 2 Si", "I*": "I to 1 Mo", "OH*": "O to 1 Mo and 1 Si"}, "along_the_path": {"before": {"eV_against_the_top_on_the_structures_mesh": -0.03, "parting_I1–H2_Å": 1.66, "forming_H2–O3_Å": 2.48, "bonded": "I to 1 Mo; O to 1 Mo and 2 Si"}, "top": {"eV_against_the_top_on_the_structures_mesh": 0.0, "parting_I1–H2_Å": 1.7, "forming_H2–O3_Å": 1.71, "bonded": "I to 1 Mo; O to 1 Mo and 2 Si"}, "after": {"eV_against_the_top_on_the_structures_mesh": -0.9, "parting_I1–H2_Å": 2.59, "forming_H2–O3_Å": 0.99, "bonded": "I to 1 Mo; O to 1 Mo and 1 Si"}}, "at_the_top": {"bonds_to_the_slab_Å": {"I1–Mo(s)": [2.91], "O3–Si(s)": [1.87, 1.87], "O3–Mo(s)": [2.18]}, "own_bonds_Å": {"I1–H2": 1.7}, "bader_charge_e": -1.41, "bader_charges_e": {"I1": -0.05, "H2": 0.11, "O3": -1.48}, "work_function_eV": {"clean": 4.45, "with_it": 4.29}, "d_band_centre_of_the_bonded_atoms_when_clean_eV": -0.11, "largest_move_of_a_slab_atom_Å": 0.11, "wavenumbers_cm-1": "162i 36 87 117 269 404 524 528 1622", "structure_Å": "I1 0.00 0.00 2.81; H2 -0.32 -1.65 2.53; O3 -0.51 -2.69 1.19; Mo(s) 0.06 0.24 -0.09; Si(s) 0.90 -2.28 0.03; Si(s) -1.66 -1.79 0.03; Mo(s) -0.84 -4.42 -0.09"}}, "notes": ["In rev-vdW-DF2, r²SCAN+rVV10 the top lies below the reactants or the products, so the barrier is only the rise to the higher of those."], "run_times": ["a search for a fragment's poses with the learned potential PET-MAD (86 atoms): 168 s on 16 vCPUs (Intel Xeon).", "a search for a step's saddles with the learned potential PET-MAD (87 atoms): 1,086 s on 16 vCPUs (AMD EPYC).", "rev-vdW-DF2 search for a saddle and its ends in our DFT code, with the learned potential PET-MAD choosing the steps, 2 runs (87 atoms): 331 to 955 s each on 16 vCPUs (AMD EPYC).", "rev-vdW-DF2 relaxation of a slab in our DFT code (84 atoms): 23 s on 16 vCPUs (AMD EPYC).", "rev-vdW-DF2 single point on a slab in our DFT code, with a search for lower electronic states, 3 runs (84 to 87 atoms): 35 to 440 s each on 16 vCPUs (AMD EPYC, Intel Xeon).", "r²SCAN+rVV10 single point on a slab in our DFT code, with a search for lower electronic states, 2 runs (84 to 87 atoms): 208 to 251 s each on 16 vCPUs (Intel Xeon).", "optB88-vdW single point on a slab in our DFT code, with a search for lower electronic states, 2 runs (84 to 87 atoms): 63 to 133 s each on 16 vCPUs (Intel Xeon).", "RPBE single point on a slab in our DFT code, with a search for lower electronic states, 2 runs (84 to 87 atoms): 47 to 101 s each on 16 vCPUs (AMD EPYC, Intel Xeon).", "searches for saddles and their ends with a learned potential, and not DFT (87 atoms): 22 s on one shared H100.", "rev-vdW-DF2 force constants of an adsorbate by finite differences in our DFT code (87 atoms): 217 s on 16 vCPUs (AMD EPYC)."]}